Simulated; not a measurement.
{"material": "amorphous Al₂O₃", "defect": "Br in place of O", "method": "These results are calculated by density functional theory, in the hybrid HSE06 unless a key names another functional. The film is modelled by 6 periodic cells, with no surface, which were chosen from 8 for a low energy and a wide gap. First the learned potential PET-MAD-S 1.6 quenched them from the melt at about 60 K/ps, with springs to keep hot anions from pairing. r²SCAN then aged each by keeping whichever of over 100 local disturbances lowered it, and r²SCAN+rVV10 relaxed it to zero stress. Plain r²SCAN then relaxed its atoms once more. Each site is a random O atom of a cell. The film only relaxes about the defect, and isn't melted or annealed with it, so an impurity that was there during growth may be bonded otherwise. Our plane-wave PAW DFT code relaxed each charge at fixed volume and spin, first in r²SCAN (500 eV) from distorted starts and from the neighbouring charges' structures, and then in HSE06 (450 eV) from the best of those, at the k-point (¼, ¼, ¼), with Γ too for the band edges. Spin–orbit coupling and zero-point motion are left out. Charged cells have Kumagai and Oba's correction, and vertical levels that of Gake et al., both in our own code, with the film's dielectric constants from perturbation theory in r²SCAN, at Γ in one to three of its cells.", "known_error": "In our tests, mostly on vacancies, H and main-group guests in oxides and nitrides, a site's thermodynamic level in HSE06 moved by 0.05 eV in VASP at the same structures (root mean square), by 0.2 in a cell four times as large, and by 0.2 with 60% more starts, which moved a mean of six sites by 0.1. Most hardly moved, and a few by 1 eV or more. Those starts moved HSE06's vertical levels by 0.4 eV, and formation energies in both HSE06 and r²SCAN by 0.2, apart from two sites in Si₃N₄. Where we compared them, HSE06's gaps of such cells lay from about 1.5 eV under measured ones (SiO₂ and AlN) to about 1 over (Nb₂O₅), so whether a level near an edge is in a real film's gap isn't settled.", "check_against_measurements": "In HSE06, eleven vertical levels in amorphous oxides were 0.9 eV from measured absorption, photoemission and detrapping energies (root mean square), which misses our bar of 0.6, though an absorption also has the attraction that these leave out. The error in a change was 1.2 eV, against 2.1 for predicting none. HSE06's thermodynamic levels in two silicate glasses failed against redox potentials in melts: under 80% of pairs were in order, and changes were worse than predicting none. A melt compensates each charge and these cells don't, and the errors follow the defect's charge, by about 1 eV for each unit.", "definitions": "A level is the Fermi level at which two relaxed charges are equal in energy, whatever barrier lies between them. A vertical level keeps the atoms of its first charge, and has no attraction between electron and hole. Each method's edges are its own highest filled and lowest empty levels of the same cell with nothing added. They can be tail states, and they and the film's own traps can lie on the miscoordinated atoms that a fast quench leaves. U is the level at which a charge gains an electron less that at which it loses one. It is given only at sites where every carrier is on or beside the defect, so its mean needn't be the difference of the mean levels. A carrier counts as spread if under about half of it lies in a sphere of 15 atoms' volume. So small a cell can't hold a shallow, hydrogen-like state. A state with no unpaired electron is spin-restricted. Each method has its own state of each charge, which is the lowest that it found, except that one with a spread carrier has to be 0.7 eV lower to count, and one with a carrier trapped elsewhere 0.5 eV. Charges that weren't tried can be lower, as the film itself can trap further carriers. A bond is any contact within 0.45 Å of the covalent radii's sum that no third atom bridges at over 80°. Formation energies have the Fermi level at the method's own valence edge, and exchange atoms with solid Br₂ and O₂ molecules. They leave out what the glass itself gained, where undoing the defect shows a gain. An atom's spin or share is that in its Voronoi cell.", "charges_tried": ["+1", "0", "−1"], "site": "5 of 6", "place_angstrom": [3.44, 9.02, 9.66], "bonds_of_the_O_that_was_there_in_r2scan": "Al at 1.75, Al at 1.79, Al at 1.85 Å", "the_host_cells_atoms_by_number_of_bonds_in_r2scan": {"Al": {"4": 24, "5": 18, "6": 2}, "O": {"2": 4, "3": 58, "4": 4}}, "structure_before_relaxing_made_from_the_r2scan_host": {"lattice_angstrom": [[10.76, 0.053, -0.124], [0.053, 10.451, 0.085], [-0.123, 0.085, 10.452]], "positions_angstrom": {"Al1": [5.57, 2.21, 2.63], "Al2": [6.56, 7.58, 10.44], "Al3": [8.26, 2.24, 7.97], "Al4": [1.29, 0.27, 4.81], "Al5": [3.82, 8.8, 1.04], "Al6": [1.55, 2.89, 6.32], "Al7": [9.18, 9.46, 0.87], "Al8": [4.74, 8.93, 8.48], "Al9": [1.46, 7.59, 5.53], "Al10": [5.71, 5.03, 8.74], "Al11": [4.79, 2.95, 6.31], "Al12": [0.52, 2.79, 3.82], "Al13": [7.01, 4.79, 1.19], "Al14": [9.42, 7.19, 7.05], "Al15": [5.37, 8.27, 4.06], "Al16": [2.75, 3.85, 2.06], "Al17": [10.48, 10.25, 8.64], "Al18": [10.44, 5.08, 5.86], "Al19": [2.83, 6.94, 2.74], "Al20": [4.54, 10.47, 5.92], "Al21": [7.46, 10.22, 8.78], "Al22": [10.41, 4.63, 1.31], "Al23": [8.62, 9.51, 6.16], "Al24": [3.4, 6.16, 10.21], "Al25": [3.14, 4.82, 4.74], "Al26": [3.12, 3.59, 9.37], "Al27": [5.78, 2.25, 10.0], "Al28": [2.93, 1.21, 8.31], "Al29": [8.92, 5.18, 9.27], "Al30": [6.13, 7.31, 6.44], "Al31": [8.54, 0.95, 3.16], "Al32": [6.01, 5.14, 3.85], "Al33": [3.06, 6.56, 7.48], "Al34": [6.32, 10.14, 1.97], "Al35": [1.05, 0.19, 1.58], "Al36": [1.97, 8.87, 8.66], "Al37": [7.49, 4.44, 6.65], "Al38": [0.41, 7.01, 9.93], "Al39": [7.26, 1.35, 5.45], "Al40": [3.32, 0.72, 3.01], "Al41": [8.61, 3.69, 3.66], "Al42": [7.81, 7.52, 2.64], "Al43": [0.09, 2.44, 9.64], "Al44": [0.0, 8.19, 3.4], "O45": [5.49, 1.46, 5.67], "O46": [1.37, 1.04, 3.14], "O47": [6.76, 8.82, 3.2], "O48": [6.01, 1.39, 1.1], "O49": [0.59, 1.65, 5.54], "O50": [2.71, 6.13, 5.79], "O51": [1.42, 7.17, 3.69], "O52": [3.29, 5.27, 3.04], "O53": [8.05, 2.66, 6.27], "O54": [7.42, 4.56, 4.71], "O55": [8.45, 0.11, 4.7], "O56": [7.04, 1.45, 9.08], "O57": [8.14, 3.91, 8.41], "O58": [0.55, 8.76, 9.71], "O59": [2.18, 8.19, 7.05], "O60": [5.66, 6.67, 4.78], "O61": [8.12, 8.06, 0.96], "O62": [2.06, 6.72, 9.09], "O63": [5.58, 8.93, 0.88], "O64": [3.78, 5.03, 8.49], "O65": [10.69, 9.37, 1.88], "O66": [9.83, 6.63, 8.74], "O67": [9.94, 9.14, 7.24], "O68": [5.09, 0.41, 3.1], "O69": [5.96, 3.98, 10.24], "O70": [1.73, 2.61, 9.02], "O71": [7.2, 2.04, 3.66], "O72": [0.63, 9.15, 4.82], "O73": [3.06, 0.19, 4.79], "O74": [4.6, 7.49, 7.51], "O75": [3.69, 2.42, 2.53], "O76": [8.96, 9.92, 9.63], "O77": [0.31, 1.04, 0.32], "O78": [9.87, 1.58, 8.32], "O79": [6.56, 5.89, 7.41], "O80": [1.49, 0.12, 8.21], "O81": [6.68, 6.2, 2.35], "O82": [2.82, 10.17, 1.64], "O83": [3.09, 4.43, 0.42], "O84": [3.17, 2.38, 6.88], "O85": [5.46, 9.03, 5.64], "O86": [3.96, 8.22, 3.06], "O87": [7.87, 7.94, 6.38], "O88": [8.11, 0.08, 1.75], "O89": [8.69, 4.37, 1.95], "O90": [10.12, 4.03, 10.1], "O91": [0.2, 6.18, 1.0], "O92": [7.58, 5.92, 10.23], "O93": [5.14, 6.53, 10.01], "O94": [4.21, 10.43, 7.67], "O95": [2.98, 7.2, 1.03], "O96": [8.94, 5.47, 6.64], "O97": [10.19, 4.22, 4.36], "O98": [4.72, 4.14, 5.0], "O99": [0.75, 4.2, 7.04], "O100": [7.59, 0.22, 7.0], "O101": [0.03, 6.78, 6.06], "O102": [9.26, 7.51, 3.5], "O103": [5.93, 3.94, 2.46], "O104": [5.82, 3.59, 7.51], "O105": [4.11, 2.1, 9.4], "O106": [0.99, 3.67, 2.22], "O107": [6.44, 8.82, 8.99], "O108": [2.01, 3.51, 4.68], "O109": [9.7, 2.19, 3.15], "Br110": [3.44, 9.02, 9.66]}}, "gap_in_hse06_ev": 5.31, "gap_in_r2scan_ev": 4.22, "levels": [{"charges": "+1/0", "above_valence_edge_in_hse06_ev": 5.11, "below_conduction_edge_in_hse06_ev": 0.2, "above_valence_edge_in_r2scan_ev": 4.19, "notes_on_hse06": ["Here a carrier lies mainly on the film's atoms beyond the defect's first neighbours at charge 0, in a trap that the film has anyway or that the defect made."]}, {"charges": "0/−1", "above_valence_edge_in_hse06_ev": 4.79, "below_conduction_edge_in_hse06_ev": 0.52, "above_valence_edge_in_r2scan_ev": 4.02, "notes_on_hse06": ["Here a carrier lies mainly on the film's atoms beyond the defect's first neighbours at charge 0 and −1, in a trap that the film has anyway or that the defect made."]}, {"charges": "+1/−1", "above_valence_edge_in_hse06_ev": 4.95, "below_conduction_edge_in_hse06_ev": 0.36, "above_valence_edge_in_r2scan_ev": 4.1, "notes_on_hse06": ["Here a carrier lies mainly on the film's atoms beyond the defect's first neighbours at charge −1, in a trap that the film has anyway or that the defect made."]}], "states_in_hse06": [{"charge": "+1", "unpaired_electrons": 0, "lowest_of_the_charges_tried_at_fermi_levels": "below 4.95 eV", "formation_energy_in_r2scan_ev": 3.65, "correction_included_in_hse06_ev": 0.38, "bonds_of_the_added_Br": "Al at 2.31, Al at 2.38, Al at 2.59 Å", "unpaired_electrons_tried_in_either_method": [0], "starts": {"HSE06": 1, "r²SCAN": 9}, "largest_force_ev_per_angstrom": 0.02, "relaxed_positions_of_atoms_that_moved_over_0.15_angstrom": {"Al5": [3.91, 8.71, 1.49], "Al8": [4.8, 9.03, 8.15], "Al9": [1.46, 7.41, 5.38], "Al14": [9.42, 7.09, 6.93], "Al17": [10.61, 10.67, 9.2], "Al20": [4.57, 10.54, 5.75], "Al22": [10.42, 4.81, 1.33], "Al36": [0.96, 9.08, 7.73], "Al43": [0.17, 2.7, 9.64], "Al44": [0.03, 8.12, 3.25], "O51": [1.37, 7.01, 3.58], "O58": [0.48, 8.86, 9.45], "O59": [2.11, 8.14, 6.87], "O67": [10.08, 8.94, 6.95], "O72": [0.74, 9.08, 4.64], "O77": [0.5, 1.03, 0.21], "O78": [9.84, 1.78, 8.52], "O80": [1.26, 0.33, 7.93], "O82": [2.8, 10.06, 1.9], "O86": [3.95, 8.09, 3.21], "O90": [10.16, 4.21, 10.12], "O91": [0.18, 6.37, 0.97], "O94": [4.16, 10.5, 7.46], "O99": [0.64, 4.0, 7.07], "O101": [0.05, 6.62, 5.97], "O109": [9.68, 2.22, 3.0], "Br110": [3.2, 9.51, 9.74]}}, {"charge": "0", "unpaired_electrons": 1, "carriers": "some trapped elsewhere in the film", "formation_energy_in_r2scan_ev": 7.84, "bonds_of_the_added_Br": "Al at 2.30, Al at 2.37, Al at 2.63 Å", "shortest_new_or_shortened_unbridged_contacts_between_the_films_cations": ["Al4–Al36 at 2.78 Å"], "atoms_with_most_spin": [{"atom": "Al4", "spin": 0.34, "from_the_added_atom_angstrom": 5.2, "bonds": "O at 1.76, O at 1.78, O at 1.82, O at 2.06, Al at 2.78 Å"}, {"atom": "Al36", "spin": 0.25, "from_the_added_atom_angstrom": 3.2, "bonds": "O at 1.74, O at 1.80, O at 1.80, O at 1.93, Al at 2.78 Å"}], "other_minima": [{"uncorrected_energy_over_this_in_hse06_ev": 0.1, "unpaired_electrons": 1}, {"uncorrected_energy_over_this_in_hse06_ev": 0.39, "unpaired_electrons": 1, "carriers": "some spread over the cell"}], "unpaired_electrons_tried_in_either_method": [1], "starts": {"HSE06": 3, "r²SCAN": 13}, "largest_force_ev_per_angstrom": 0.036, "relaxed_positions_of_atoms_that_moved_over_0.15_angstrom": {"Al3": [8.26, 2.37, 8.09], "Al4": [1.24, 0.13, 4.91], "Al5": [3.9, 8.74, 1.5], "Al8": [4.78, 9.03, 8.19], "Al9": [1.45, 7.4, 5.32], "Al14": [9.42, 7.1, 6.88], "Al17": [10.64, 10.67, 9.22], "Al19": [2.89, 6.76, 2.76], "Al20": [4.55, 10.54, 5.78], "Al22": [10.44, 4.87, 1.32], "Al36": [0.95, 9.3, 7.45], "Al38": [0.43, 7.19, 9.75], "Al43": [0.16, 2.7, 9.7], "Al44": [0.08, 7.98, 3.09], "O49": [0.49, 1.66, 5.37], "O51": [1.38, 6.83, 3.53], "O52": [3.44, 5.17, 3.07], "O58": [0.48, 8.9, 9.27], "O59": [2.05, 8.09, 6.87], "O65": [10.71, 9.33, 1.68], "O67": [10.02, 8.92, 6.86], "O70": [1.8, 2.71, 9.16], "O72": [0.82, 8.98, 4.41], "O77": [0.48, 1.04, 0.27], "O78": [9.83, 1.8, 8.57], "O80": [1.27, 0.47, 8.05], "O82": [2.78, 10.07, 1.91], "O86": [3.94, 8.1, 3.23], "O89": [8.72, 4.53, 1.93], "O90": [10.15, 4.24, 10.14], "O91": [0.16, 6.45, 0.93], "O94": [4.16, 10.52, 7.5], "O99": [0.66, 4.02, 7.04], "O101": [0.03, 6.61, 5.92], "O102": [9.29, 7.49, 3.31], "O109": [9.65, 2.24, 2.97], "Br110": [3.17, 9.49, 9.76]}}, {"charge": "−1", "unpaired_electrons": 0, "carriers": "some trapped elsewhere in the film", "lowest_of_the_charges_tried_at_fermi_levels": "above 4.95 eV", "formation_energy_in_r2scan_ev": 11.86, "correction_included_in_hse06_ev": 0.14, "bonds_of_the_added_Br": "Al at 2.38, Al at 2.47, Al at 2.55 Å", "shortest_new_or_shortened_unbridged_contacts_between_the_films_cations": ["Al8–Al24 at 2.81 Å"], "trapped_pairs": [{"what": "a pair of electrons", "mainly_on": [{"atom": "Al8", "share": 0.39, "from_the_added_atom_angstrom": 3.2, "bonds": "O at 1.80, O at 1.87, O at 1.95, Al at 2.81 Å"}, {"atom": "Al24", "share": 0.12, "from_the_added_atom_angstrom": 4.4, "bonds": "O at 1.79, O at 1.82, O at 1.87, O at 2.04, O at 2.19, Al at 2.81 Å"}]}], "other_minima": [{"uncorrected_energy_over_this_in_hse06_ev": 0.85, "unpaired_electrons": 2}], "unpaired_electrons_tried_in_either_method": [0, 2], "starts": {"HSE06": 2, "r²SCAN": 20}, "largest_force_ev_per_angstrom": 0.04, "relaxed_positions_of_atoms_that_moved_over_0.15_angstrom": {"Al5": [3.86, 8.77, 1.5], "Al6": [1.51, 2.75, 6.25], "Al8": [4.43, 8.72, 8.64], "Al9": [1.47, 7.45, 5.36], "Al15": [5.47, 8.2, 4.15], "Al17": [10.58, 10.63, 9.19], "Al20": [4.46, 10.42, 6.05], "Al22": [10.44, 4.81, 1.3], "Al23": [8.77, 9.52, 6.17], "Al24": [3.42, 6.5, 10.06], "Al26": [3.14, 3.79, 9.32], "Al36": [1.1, 9.06, 7.84], "Al41": [8.72, 3.87, 3.62], "Al43": [0.13, 2.66, 9.67], "Al44": [0.04, 8.12, 3.22], "O45": [5.46, 1.39, 5.86], "O46": [1.29, 1.15, 3.08], "O49": [0.5, 1.59, 5.43], "O51": [1.39, 7.04, 3.58], "O58": [0.57, 8.86, 9.54], "O59": [2.16, 8.2, 6.81], "O60": [5.83, 6.63, 4.88], "O62": [1.89, 6.5, 8.99], "O64": [3.85, 5.14, 8.4], "O67": [10.18, 8.99, 7.06], "O68": [4.97, 0.32, 3.01], "O70": [1.78, 2.71, 9.15], "O71": [6.99, 1.81, 3.73], "O72": [0.64, 9.08, 4.66], "O74": [4.62, 7.48, 7.35], "O78": [9.85, 1.75, 8.47], "O79": [6.72, 5.98, 7.56], "O80": [1.3, 0.33, 8.03], "O82": [2.56, 9.71, 2.41], "O83": [3.16, 4.57, 0.39], "O86": [4.1, 7.91, 3.15], "O89": [8.76, 4.52, 1.95], "O90": [10.14, 4.19, 10.13], "O91": [0.19, 6.37, 0.99], "O93": [5.23, 6.41, 10.11], "O94": [4.07, 10.34, 7.78], "O99": [0.66, 3.98, 7.06], "O100": [7.73, 0.16, 7.04], "O104": [5.88, 3.73, 7.42], "O105": [4.25, 2.4, 9.16], "O109": [9.57, 2.3, 3.14], "Br110": [3.09, 10.82, 10.62]}}]}